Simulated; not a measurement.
{"formula": "Co6Ge2B", "space_group": "Amm2", "property": "Bader charges", "method": {"name": "r²SCAN, with Bader's analysis of the density", "program": "our DFT code", "known_error": "In our tests on over 100 crystals, our DFT code's and VASP's mean charges of an element differed by 0.01 e in the median, and by about 0.3 e at most, in perchlorates, where our DFT code's match a calculation with all the electrons."}, "notes": ["Sites are numbered by element in the order of the structure's list, and are given only where an element's atoms differ by 0.05 e or more.", "A Bader charge is not an oxidation state: in a salt it's usually smaller, and in an alloy it also counts how the atoms share the space.", "Our own script averages the atoms' charges, and gives any maximum of the density on a bond between two like atoms of a non-metal or metalloid to those atoms.", "Electrons between the atoms, as in an electride, count as an atom's unless the density has a maximum there.", "The remaining notes are on the crystal's structure and ground state.", "r²SCAN puts the magnetic metals Cr, Fe and Co too low in energy beside many of their compounds, so one that has been made can seem unstable, most of all where that element is among its competing phases.", "r²SCAN can give a metal moments that are too large, or that the real one lacks, and can choose the wrong order."], "structure": {"cell": {"a": 2.784, "b": 11.089, "c": 6.23}, "sites": [["Co", "2a", 0, 0, 0], ["Co", "2b", 0.5, 0, 0.3575], ["Co", "4d", 0, 0.1171, 0.6361], ["Co", "4e", 0.5, 0.1836, 0.9554], ["Ge", "4d", 0, 0.1739, 0.2664], ["B", "2b", 0.5, 0, 0.7532]], "relaxed_in": "r²SCAN", "starting_structure": "a calculated one from the Open Quantum Materials Database"}, "values": {"mean_charges_e": {"Co": 0.09, "Ge": -0.08, "B": -0.38}, "charges_of_unlike_sites_e": {"Co1": 0.12, "Co2": 0.13, "Co3": 0.09, "Co4": 0.06}, "mean_basin_volumes_Å3": {"Co": 10.5, "Ge": 12.9, "B": 7.4}}, "ground_state": {"method": "r²SCAN", "program": "our DFT code", "energy_above_hull_meV_per_atom": 84, "magnetic_order": "antiferromagnetic"}, "notes_on_the_results": {"notes": ["The remaining notes are on the crystal's structure and ground state.", "The crystal's relaxation began in space group P-62m with 9 atoms in the primitive cell, and didn't keep that symmetry."]}, "run_times": {"this_property": ["Our DFT code, r²SCAN single point with Bader charges (18 atoms, 576 k-points, spin-polarised): 3.9 min on 16 vCPUs (AMD EPYC)."]}}